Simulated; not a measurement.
{"material": "Ta(110) on ZrN(001) (rock salt structure)", "family": "metal films on conducting carbides and nitrides", "design": {"metal": "Ta(110)", "substrate": "ZrN(001)"}, "interface": "Ta(110) on ZrN(001) (rock salt structure)", "metal_structure": "bcc", "model": "A clean film on a clean face, at 0 K. It is strained to a common cell with at least six of its atoms to a layer, and never to a smaller one or a multiple of that, even where the two lattices match, so it usually meets the face at many different sites. The work of adhesion is the work to part them, or twice the metal's surface energy if that is less. The contact angle follows from it by the Young–Dupré equation.", "method": "r²SCAN+rVV10 with PAW at 450 eV, in the DFT code. The learned potential PET-MAD searched for the face's reconstruction and the film's placing, and DFT relaxed the lowest that it found, with the ceramic's lower half held and the film's outer layers rigid. There is no dipole correction. Each material's crystal and surface energy, and an insulator's band edges, were calculated once beforehand, and aren't among this design's timed runs.", "check_against_measurements": {"summary": "The work of adhesion was compared with published wetting, mostly read at second hand (Samsonov 1980, Xiao 1996, Nicholas 1998, Frage 2002, and others). Nearly all is of liquid drops, whose works were divided by 0.78, the median ratio of the liquids' measured tensions to the calculated surface energies. Only six pairs on these crystals were scored, too few for a verdict. Changes between Ag, Cu, Co and Ni on TiN were 0.89 J/m² off, against 1.68 for predicting none. The one change of substrate was 2.7 J/m² off, against a single doubtful angle for Co on ZrN, so the least change is supported only for a change of metal. On TiN and TiC, Ag, Cu, Co and Sn came out 0.5 to 1.2 J/m² too high. Pairs that reacted in the laboratory or were disputed were left out, though some are allowed here, such as Co on TiC. The angle was not scored, and the height is unchecked. Those six are all on the rock salt structure. Two that were found later, Cu on Mo₂C and Ag on Ti₂SnC, were missed by 0.1 and 0.2 J/m². The second was calculated to wet fully, so its value is just twice silver's surface energy. The other structures are unchecked, as are films of Sb, Bi and compounds.", "properties": {"work of adhesion": {"bar": "missed, with an error in a change of 1.30 J/m² where at most 0.45 was allowed, on 4 independent changes where 8 were needed", "least_change_taken_as_resolved": "1.5 J/m²"}}}, "work_of_adhesion_J_per_m2": 3.32, "work_to_part_J_per_m2": 3.32, "work_to_part_before_sides_relax_J_per_m2": 4.78, "work_to_part_by_PET_MAD_J_per_m2": 2.54, "contact_angle_degrees": 81, "metal_surface_energy_J_per_m2": 2.86, "ceramic_surface_energy_mean_of_both_faces_J_per_m2": 1.92, "first_layer_above_highest_ceramic_atom_angstrom": 2.19, "first_layer_to_nearest_ceramic_atom": {"Ta–Zr": {"least_angstrom": 2.84, "mean_angstrom": 2.91}, "Ta–N": {"least_angstrom": 2.26, "mean_angstrom": 2.8}}, "area_angstrom2": 52.4, "film_principal_strains": [-0.0079, -0.0179], "angle_as_laid_between_film_shortest_in_plane_bond_and_face_shortest_repeat_degrees": 9.5, "k_mesh": [6, 2, 1], "structure_relaxed_by_PET_MAD": {"cell_angstrom": [[3.237, 3.237, 0.0], [-9.71, 6.473, 0.0], [0.0, 0.0, 27.665]], "elements": ["Zr", "Zr", "Zr", "Zr", "Zr", "N", "N", "N", "N", "N", "Zr", "Zr", "Zr", "Zr", "Zr", "N", "N", "N", "N", "N", "Zr", "Zr", "Zr", "Zr", "Zr", "N", "N", "N", "N", "N", "Zr", "Zr", "Zr", "Zr", "Zr", "N", "N", "N", "N", "N", "Ta", "Ta", "Ta", "Ta", "Ta", "Ta", "Ta", "Ta", "Ta", "Ta", "Ta", "Ta", "Ta", "Ta", "Ta", "Ta", "Ta", "Ta", "Ta", "Ta", "Ta", "Ta", "Ta", "Ta", "Ta", "Ta", "Ta", "Ta"], "positions_angstrom": [[-4.855, 8.091, 5.649], [-1.618, 4.854, 5.649], [-4.855, 4.854, 5.649], [1.618, 1.618, 5.649], [-1.618, 1.618, 5.649], [-6.473, 9.709, 5.5], [-3.236, 6.472, 5.5], [-6.473, 6.472, 5.5], [0.0, 3.236, 5.5], [-3.236, 3.236, 5.5], [-6.473, 6.473, 7.828], [-3.236, 3.236, 7.828], [-3.236, 6.473, 7.828], [0.0, 0.0, 7.828], [-0.0, 3.236, 7.828], [-4.855, 8.091, 7.828], [-1.618, 4.855, 7.828], [-4.855, 4.855, 7.828], [1.618, 1.618, 7.828], [-1.618, 1.618, 7.828], [-4.854, 8.092, 10.144], [-1.625, 4.862, 10.093], [-4.874, 4.875, 10.132], [1.639, 1.599, 10.132], [-1.611, 1.612, 10.093], [0.007, -0.003, 10.176], [-3.237, 6.477, 10.177], [-6.469, 6.473, 10.23], [0.008, 3.232, 10.127], [-3.238, 3.241, 10.127], [-6.47, 6.472, 12.746], [-3.205, 3.208, 12.377], [-3.224, 6.463, 12.472], [3.23, 3.246, 12.469], [-0.025, 3.264, 12.377], [-4.852, 8.089, 12.323], [-1.607, 4.848, 12.39], [-4.816, 4.82, 12.485], [-8.12, 8.125, 12.486], [-1.619, 1.624, 12.391], [-8.502, 8.508, 14.706], [-8.206, 11.446, 14.63], [-11.203, 11.206, 14.63], [-10.905, 14.147, 14.707], [-13.518, 13.526, 15.323], [-12.937, 16.183, 15.6], [-5.885, 9.128, 15.319], [-7.726, 7.728, 17.553], [-7.242, 10.477, 17.35], [-9.961, 9.959, 17.205], [-9.454, 12.687, 17.206], [-12.172, 12.171, 17.354], [-11.683, 14.922, 17.553], [-14.559, 14.563, 17.611], [-8.783, 8.78, 19.835], [-8.321, 11.554, 19.835], [-11.095, 11.092, 19.835], [-10.633, 13.866, 19.835], [-13.407, 13.403, 19.835], [-12.944, 16.177, 19.835], [-6.009, 9.242, 19.835], [-7.627, 7.624, 22.165], [-7.165, 10.398, 22.165], [-9.939, 9.936, 22.165], [-9.477, 12.71, 22.165], [-12.251, 12.247, 22.165], [-11.789, 15.022, 22.165], [-14.563, 14.559, 22.165]]}, "structure_relaxed_by_DFT": {"cell_angstrom": [[3.237, 3.237, 0.0], [-9.71, 6.473, 0.0], [0.0, 0.0, 27.665]], "elements": ["Zr", "Zr", "Zr", "Zr", "Zr", "N", "N", "N", "N", "N", "Zr", "Zr", "Zr", "Zr", "Zr", "N", "N", "N", "N", "N", "Zr", "Zr", "Zr", "Zr", "Zr", "N", "N", "N", "N", "N", "Zr", "Zr", "Zr", "Zr", "Zr", "N", "N", "N", "N", "N", "Ta", "Ta", "Ta", "Ta", "Ta", "Ta", "Ta", "Ta", "Ta", "Ta", "Ta", "Ta", "Ta", "Ta", "Ta", "Ta", "Ta", "Ta", "Ta", "Ta", "Ta", "Ta", "Ta", "Ta", "Ta", "Ta", "Ta", "Ta"], "positions_angstrom": [[-4.855, 8.091, 5.649], [-1.618, 4.854, 5.649], [-4.855, 4.854, 5.649], [1.618, 1.618, 5.649], [-1.618, 1.618, 5.649], [-6.473, 9.709, 5.5], [-3.236, 6.472, 5.5], [-6.473, 6.472, 5.5], [0.0, 3.236, 5.5], [-3.236, 3.236, 5.5], [-6.473, 6.473, 7.828], [-3.236, 3.236, 7.828], [-3.236, 6.473, 7.828], [0.0, 0.0, 7.828], [0.0, 3.236, 7.828], [-4.855, 8.091, 7.828], [-1.618, 4.855, 7.828], [-4.855, 4.855, 7.828], [1.618, 1.618, 7.828], [-1.618, 1.618, 7.828], [-4.854, 8.091, 10.16], [-1.625, 4.862, 10.106], [-4.872, 4.872, 10.163], [1.636, 1.601, 10.163], [-1.61, 1.611, 10.106], [0.008, -0.007, 10.167], [-3.243, 6.48, 10.167], [-6.473, 6.473, 10.23], [0.007, 3.23, 10.123], [-3.243, 3.243, 10.123], [-6.472, 6.473, 12.748], [-3.201, 3.202, 12.39], [-3.202, 6.439, 12.476], [3.204, 3.271, 12.476], [-0.033, 3.271, 12.39], [-4.854, 8.092, 12.324], [-1.607, 4.845, 12.333], [-4.812, 4.813, 12.432], [-8.133, 8.134, 12.432], [-1.628, 1.628, 12.333], [-8.536, 8.537, 14.673], [-8.225, 11.463, 14.59], [-11.191, 11.192, 14.59], [-10.88, 14.118, 14.674], [-13.52, 13.523, 15.24], [-12.944, 16.182, 15.584], [-5.894, 9.131, 15.238], [-7.746, 7.747, 17.466], [-7.243, 10.48, 17.286], [-9.966, 9.967, 17.135], [-9.449, 12.687, 17.135], [-12.172, 12.174, 17.286], [-11.669, 14.907, 17.466], [-14.562, 14.564, 17.527], [-8.783, 8.784, 19.711], [-8.321, 11.558, 19.711], [-11.095, 11.096, 19.711], [-10.632, 13.87, 19.711], [-13.407, 13.407, 19.711], [-12.944, 16.181, 19.711], [-6.009, 9.246, 19.711], [-7.627, 7.628, 22.041], [-7.165, 10.402, 22.041], [-9.939, 9.94, 22.041], [-9.476, 12.714, 22.041], [-12.251, 12.251, 22.041], [-11.788, 15.026, 22.041], [-14.562, 14.563, 22.041]]}, "notes_on_the_results": {"warnings": ["The ceramic's highest atom, from which the height is taken, is one Zr that stands 0.29 Å higher than the top of the bare face. It needn't have risen alone."]}, "run_times": ["search of a film's placings with PET-MAD (68 atoms): 37 s on 16 vCPUs (Intel Xeon).", "r²SCAN+rVV10 relaxation of a slab, 5 runs (28 to 68 atoms): 31 to 183 s each on 16 vCPUs (AMD EPYC)."]}